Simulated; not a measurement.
{"formula": "Na3ScNp2S6", "space_group": "C2/m", "property": "band gap", "method": {"name": "HSE06, without phonons or spin–orbit coupling", "program": "dft", "known_error": "We have no test on such magnets, and in our tests on four magnetic dioxides of actinides HSE06 missed the measured gap by 0.3 eV on average."}, "notes": ["The least direct gap is taken within one spin.", "HSE06 with spin–orbit coupling isn't set up here for magnets.", "Spin–orbit coupling, which is left out, splits a partly filled f shell, and may change this gap markedly.", "Coordinates of k are in the reciprocal axes of the conventional cell.", "The remaining notes are on the crystal's structure and ground state.", "A partly filled 5f shell has several states in r²SCAN, and a calculation can end in one that is up to 0.1 eV per atom above the lowest, with another gap and another ranking of the magnetic orders.", "The ground state's moments on neptunium are the spins alone, without the orbital moments that spin–orbit coupling brings. The real moments on neptunium, and their order, may be quite different, or they may vanish.", "r²SCAN puts the filled 5f levels of neptunium too high and the empty ones too low, so the real gap may be much wider than r²SCAN's.", "The ground state's two gaps alone don't show whether spin–orbit coupling has inverted the bands.", "r²SCAN can choose the wrong magnetic order, or give one to a crystal that really has none."], "caution": "Some of these results are doubtful; see the notes after them.", "values": {"band_gap_eV": 1.31, "gap_type": "indirect", "valence_top_at": "Γ", "conduction_bottom_at": "zone-boundary point k = (0, 1, 0)", "least_direct_gap_eV": 1.66, "least_direct_gap_at": "zone-boundary point k = (0, 1, 0)", "band_gap_with_spin_orbit_eV": null}, "structure": {"cell": {"a": 6.915, "b": 11.983, "c": 6.988, "beta": 109.32}, "sites": [["Na", "2a", 0, 0, 0], ["Na", "4g", 0, 0.3334, 0], ["Sc", "2d", 0, 0.5, 0.5], ["Np", "4h", 0, 0.1667, 0.5], ["S", "4i", 0.2605, 0, 0.725], ["S", "8j", 0.2335, 0.3424, 0.7275]], "relaxed_in": "r²SCAN", "starting_structure": "a calculated one from the Alexandria database"}, "ground_state": {"method": "r²SCAN", "program": "dft", "energy_above_hull_meV_per_atom": 13, "band_gap_eV": 0.52, "band_gap_with_spin_orbit_eV": 0.34, "magnetic_order": "ferromagnetic", "kind_of_order_is_decided_in_this_method": false}, "notes_on_the_results": {"notes": ["Both edges belong to the majority spin.", "HSE06's state is the lower of two that were found with the d or f orbitals filled differently, by 13 meV per atom.", "The remaining notes are on the crystal's structure and ground state.", "The magnetic order is undecided, since the lowest states are too close to rank with confidence.", "The gap depends on the order: in r²SCAN and on the same k-points, another state, with opposed spins and no net moment, has a gap that is 0.13 eV wider.", "A run with spin–orbit coupling can settle in several states, so it was started both afresh and from the saved density of a run without the coupling. The start from the density gives the values with the coupling, since it ended 159 meV per Np atom below the fresh start, which had no gap, or one under 0.05 eV. These starts can't rule out a still lower state. Each run that read the density was on the DFT code, and its time includes a repeat of the run that saved it."]}, "run_times": {"this_property": ["HSE06 single point with band energies, 2 runs (12 atoms, 3×3×3 k-mesh, bands at 9 k-points, spin-polarised): 3.7 to 4.2 min each on 16 vCPUs.", "PBEsol+U single point, 3 runs (12 atoms, 12 k-points, spin-polarised): 13 s to 1.9 min each on 4 vCPUs (Intel Xeon), summing to 2.7 min.", "PBEsol+U search for the lowest filling of the orbitals (12 atoms, 12 k-points, spin-polarised, light settings): 60 s on 4 vCPUs (Intel Xeon).", "Together these used 2.3 vCPU-hours."]}}